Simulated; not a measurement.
{"formula": "Sr10TiRu4O20", "space_group": "I4/mmm", "property": "magnetic ground state among collinear orders", "method": {"name": "r²SCAN", "program": "dft", "known_error": "On oxides and halides that come out as metals without a U in our tests, it told rightly whether a magnet has a net moment or is an antiferromagnet in 25 of 44, and gave moments to 32 of 38 that have no magnetic order. Its competing phases and elements may have used any of our builds. Put on one zero, their energies agreed within 0.13 meV per atom in nine of ten, but about one magnetic run in fifty ended in another state."}, "notes": ["The moments are spins alone, and a site's is that within a sphere whose radius is about 0.4 of its atom's shortest bond. That holds only a third to three quarters of a 4d or 5d ion's spin.", "A label such as Ru1 counts that element's sites, in the structure's order.", "Without a U, r²SCAN can turn an insulating oxide or halide with moments into a metal.", "r²SCAN can give a metal moments that are too large, or that the real one lacks, and can choose the wrong order."], "caution": "Some of these results are doubtful; see the notes after them.", "structure": {"cell": {"a": 3.89, "c": 63.335}, "sites": [["Sr", "4e", 0, 0, 0.0704], ["Sr", "4e", 0, 0, 0.129], ["Sr", "4e", 0, 0, 0.2708], ["Sr", "4e", 0, 0, 0.3294], ["Sr", "4e", 0, 0, 0.4712], ["Ti", "2a", 0, 0, 0], ["Ru", "4e", 0, 0, 0.1999], ["Ru", "4e", 0, 0, 0.4002], ["O", "4c", 0, 0.5, 0], ["O", "4e", 0, 0, 0.0314], ["O", "4e", 0, 0, 0.1675], ["O", "4e", 0, 0, 0.2323], ["O", "4e", 0, 0, 0.3678], ["O", "4e", 0, 0, 0.4327], ["O", "8g", 0, 0.5, 0.0997], ["O", "8g", 0, 0.5, 0.1999]], "relaxed_in": "r²SCAN", "starting_structure": "a calculated one from the Materials Project"}, "values": {"magnetic_order": "antiferromagnetic", "kind_of_order_is_decided_in_this_method": false, "net_moment_μB_per_formula_unit": 0.0, "site_moments_μB": {"Ru1": [1.09, -1.09], "Ru2": [1.09, -1.09], "O3": [0.04, -0.04], "O4": [0.04, -0.04], "O5": [0.03, -0.03], "O6": [0.03, -0.03], "O7": [0.2, -0.2], "O8": [0.2, -0.2]}, "list_of_orders": [{"order": "parallel spins", "energy_meV_per_magnetic_atom": 0}, {"order": "the ground state's order (spins opposed in none of the Ru1–Ru1 pairs at 3.89 Å, none of the Ru2–Ru2 pairs at 3.89 Å, none of the Ru1–Ru1 pairs at 6.91 Å, none of the Ru1–Ru2 pairs at 6.91 Å and all of the Ru2–Ru2 pairs at 12.62 Å)", "energy_meV_per_magnetic_atom": 0.0}, {"order": "spins opposed in none of the Ru1–Ru1 pairs at 3.89 Å, none of the Ru2–Ru2 pairs at 3.89 Å, all of the Ru1–Ru1 pairs at 6.91 Å, none of the Ru1–Ru2 pairs at 6.91 Å and all of the Ru2–Ru2 pairs at 12.62 Å", "energy_meV_per_magnetic_atom": 0.4}, {"order": "spins opposed in all of the Ru1–Ru1 pairs at 3.89 Å, all of the Ru2–Ru2 pairs at 3.89 Å, half of the Ru1–Ru1 pairs at 6.91 Å, half of the Ru1–Ru2 pairs at 6.91 Å and none of the Ru2–Ru2 pairs at 12.62 Å (0.7 μB on Ru)", "energy_meV_per_magnetic_atom": 143}]}, "ground_state": {"method": "r²SCAN", "program": "dft", "energy_above_hull_meV_per_atom": 5}, "notes_on_the_results": {"notes": ["By their coarse meshes of k-points, the list's energies can be several meV off.", "The magnetic order is undecided, since the lowest states are too close to rank with confidence. One of them has a net moment of 8.0 μB per formula unit, and the values are for another. Spins are parallel out to 12.30 Å, and opposed in all of the Ru2–Ru2 pairs at 12.64 Å and in none of the Ru1–Ru2 pairs at 12.69 Å. The pairs that O bridges at over 140° are Ru–O–Ru at 3.89 Å (180°), all parallel.", "This is the lowest state found from 16 collinear starts. The list's distances and energies, per Ru, are from rougher runs with fewer k-points, on the structure relaxed from parallel spins. With the two compared states relaxed and with the full k-points, this state lies 1.1 meV per Ru below parallel spins. The list leaves out further states, from +0.7 up.", "The Ru ions lie on a symmetry axis and, by a rough count from the net moment, may have their d level partly filled, and no run started from a Jahn–Teller distortion that alternates from ion to ion. So r²SCAN could have missed a gap that needs such a distortion, or an order of the orbitals or charges.", "The ground state leaves out spin–orbit coupling, which is strong on Ru, and can change or remove the moments, and with them the order and any gap."]}}